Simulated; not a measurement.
{"material": "amorphous Y₃₉Si₃₃Al₂₈ oxide", "nominal_atomic_percent": {"Al": 10.51, "O": 62.48, "Si": 12.38, "Y": 14.63}, "how_its_cells_were_made": "The learned potential PET-MAD-S 1.6 cooled 6 melts of about 98 atoms (starting temperature 3800 to 4300 K) at 84 to 94 K/ps, with its pressure corrected to DFT's, to 45% of their starting temperature, and then to 300 K in a few ps. VASP, in r²SCAN+rVV10 without spin, then relaxed each glass's atoms and volume at 0 K. Springs kept the hot anions from pairing. So fast a quench leaves more disorder than a real glass has, and the composition may really crystallise or unmix.", "cells": 6, "density": {"method": "The volume that VASP's r²SCAN+rVV10 gave after the learned potential's quench.", "known_error": "It was 4% from the measured density (root mean square) in 45 oxide glasses and dense films.", "g_per_cm3": 3.8}, "thermal_conductivity": {"method": "Calculated by the harmonic theory of Allen and Feldman, in r²SCAN+rVV10 without spin, by our plane-wave PAW DFT code. That relaxed each cell's atoms again at its volume, to 0.003 eV/Å, and found its force constants by perturbation theory, at 500 eV and Γ. They were interpolated to 4×4×4 wavevectors, with the long-ranged forces of the Born charges. A mode's diffusivity sums its couplings to the others by the heat flux, and we gave that sum's delta function a Gaussian's standard deviation of 1.3 to 1.4 meV, which is four spacings of the lower half of the modes. The modes have Bose–Einstein statistics, and the structure is frozen at every temperature. Anharmonicity, the long free paths of sound waves, any electrons' heat and a film's interfaces are left out.", "known_error": "It usually reads low, and it failed its check on films. For about 55 bulk oxide glasses at room temperature, it gave a median 0.8 of the measured value, and 0.65 to 1.1 for eight in ten. About a quarter of those were measured as diffusivities, which we multiplied by our own heat capacities. For 19 oxide and nitride films the median was 0.8 too, but that range was 0.5 to 1.6, and it predicted the changes between one laboratory's films no better than assuming none. In–Zn and In–Ga–Zn oxides read 0.45 to 0.75, and no oxide of Hf or Zr could be checked. Other temperatures are nearly unchecked, and the cold values can be much lower still, as Si₃N₄'s was at 100 K.", "numerical_tests": "In tests on three to fourteen oxide cells each, other k-points, a higher cutoff or HSE06 moved the value at 300 K by under 2%. Twice the atoms moved Al₂O₃'s by 2%, and SiO₂'s by −1 ± 8%. VASP's force constants, with our own sum, agreed within 3% in two cells.", "at_300_k_w_per_m_k": 0.84, "its_standard_error_over_the_cells": 0.02, "by_cell_at_300_k_w_per_m_k": {"1": 0.876, "2": 0.853, "3": 0.831, "4": 0.81, "5": 0.747, "6": 0.921}, "thermal_diffusivity_at_300_k_mm2_per_s": 0.382, "by_temperature_w_per_m_k": {"100 K": 0.424, "150 K": 0.589, "200 K": 0.703, "250 K": 0.782, "300 K": 0.84, "400 K": 0.914, "500 K": 0.958, "600 K": 0.985}}, "minimum_thermal_conductivity": {"method": "Cahill and Pohl's formula, for comparison, with the speeds of sound from Voigt's averages of VASP's r²SCAN+rVV10 elastic constants. For those a learned potential proposed how the ions follow a strain.", "known_error": "For about 75 oxides and nitrides, the value at 300 K was a median 1.0 times the measured one, and 0.7 to 1.6 for eight in ten. Such cells' Young's moduli average about a fifth under the measured ones, so the speeds are probably a tenth low.", "longitudinal_and_transverse_speeds_km_per_s": [6.12, 3.26], "at_300_k_w_per_m_k": 1.1, "at_high_temperature_w_per_m_k": 1.3}, "thermodynamics": {"method": "Our harmonic sums over the same r²SCAN+rVV10 modes of our DFT code, at constant volume.", "known_error": "They weren't checked against measurements. They leave out anharmonicity, expansion, the glass transition and the configurational entropy.", "heat_capacity_j_per_g_k": {"100 K": 0.217, "150 K": 0.34, "200 K": 0.439, "250 K": 0.517, "300 K": 0.578, "400 K": 0.664, "500 K": 0.718, "600 K": 0.752}, "vibrational_entropy_at_300_k_j_per_k_and_mole_of_atoms": 16.6, "zero_point_energy_mev_per_atom": 84.5}, "vibrations": {"method": "Our sums over the same harmonic r²SCAN+rVV10 modes and Allen–Feldman diffusivities of our DFT code, with the cells pooled. A participation ratio is 1 where all atoms share a mode's energy equally.", "known_error": "They weren't checked against measurements. In four cells of various glasses, VASP's wavenumbers agreed within about 5 cm⁻¹ (root mean square). So small a cell describes the lowest band poorly, and overstates a localised mode's participation ratio.", "columns": ["per cent of the modes", "their mean diffusivity in mm²/s", "per cent of the conductivity at 300 K", "their mean participation ratio at Γ", "per cent of the infrared intensity at Γ, by the Born charges of every cell"], "by_wavenumber_per_cm": {"0 to 100": [5.9, 0.778, 17.5, 0.24, 0.8], "100 to 200": [15.7, 0.512, 29.7, 0.35, 4.3], "200 to 300": [15.6, 0.374, 20.1, 0.45, 8.1], "300 to 400": [13.7, 0.315, 13.3, 0.43, 10.2], "400 to 500": [12.3, 0.3, 9.8, 0.39, 13.6], "500 to 600": [9.0, 0.24, 4.9, 0.32, 7.9], "600 to 700": [6.2, 0.159, 1.8, 0.22, 8.0], "700 to 800": [4.8, 0.129, 0.9, 0.13, 9.1], "800 to 900": [5.2, 0.112, 0.6, 0.1, 11.4], "900 to 1000": [6.8, 0.152, 0.9, 0.13, 16.7], "1000 to 1100": [4.1, 0.196, 0.5, 0.11, 8.1], "1100 to 1200": [0.7, 0.118, 0.0, 0.04, 2.0]}}, "dielectric_response": {"method": "Perturbation theory in r²SCAN+rVV10 by our DFT code, on a shifted 2×2×2 mesh, with the ions' part from the harmonic modes at Γ. One soft mode can dominate that part in a cell, so these are medians over every cell.", "known_error": "These weren't themselves checked against measurements. In 356 oxide cells both constants were a median 2% above those of a method in VASP, whose static constant erred by about 25% against measured oxides. That one was 1.6 to 1.8 times too high for five of nine films with much La or Zr, and only 0.4 to 0.6 of the four highest measured constants, those of Nb₂O₅, SrTa₂O₆, LaLuO₃ and a bismuth borate.", "electronic_dielectric_constant": 3.06, "static_dielectric_constant": 10.4, "mean_born_charges_e": {"Al": 2.73, "O": -1.96, "Si": 3.19, "Y": 3.66}}, "run_times": ["r²SCAN+rVV10 relaxation, perturbation theory with a field and Allen–Feldman sums in our DFT code, 6 runs (96 to 101 atoms): 402 to 717 s each on 16 vCPUs (AMD EPYC)."]}